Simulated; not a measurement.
{"formula": "RbGd2CuSe4", "space_group": "Cmcm", "property": "Bader charges", "method": {"name": "r²SCAN+rVV10, with Bader's analysis of the density", "program": "our DFT code", "known_error": "In our tests on over 100 crystals, our DFT code's and VASP's mean charges of an element differed by 0.01 e in the median, and by about 0.3 e at most, in perchlorates, where our DFT code's match a calculation with all the electrons."}, "notes": ["Sites are numbered by element in the order of the structure's list, and are given only where an element's atoms differ by 0.05 e or more.", "A Bader charge is not an oxidation state: in a salt it's usually smaller, and in an alloy it also counts how the atoms share the space.", "Our own script averages the atoms' charges, and gives any maximum of the density on a bond between two like atoms of a non-metal or metalloid to those atoms.", "The remaining notes are on the crystal's structure and ground state.", "r²SCAN+rVV10 can choose the wrong magnetic order, or give one to a crystal that really has none."], "caution": "The crystal's structure or ground state is in some doubt; see the notes after the results.", "values": {"mean_charges_e": {"Rb": 0.8, "Gd": 1.85, "Cu": 0.34, "Se": -1.21}, "charges_of_unlike_sites_e": {"Se1": -1.33, "Se2": -1.1, "Se3": -1.2}, "mean_basin_volumes_Å3": {"Rb": 25.8, "Gd": 17.5, "Cu": 14.7, "Se": 34.0}}, "structure": {"cell": {"a": 4.139, "b": 14.245, "c": 14.341}, "sites": [["Rb", "4c", 0, 0.1089, 0.25], ["Gd", "8f", 0, 0.3655, 0.0627], ["Cu", "4c", 0, 0.8372, 0.25], ["Se", "4a", 0, 0, 0], ["Se", "4c", 0, 0.4293, 0.25], ["Se", "8f", 0, 0.2633, 0.6117]], "relaxed_in": "r²SCAN+rVV10", "starting_structure": "a measured one from the Crystallography Open Database"}, "ground_state": {"method": "r²SCAN+rVV10", "program": "our DFT code", "energy_above_hull_meV_per_atom": 0, "magnetic_order": "antiferromagnetic"}, "notes_on_the_results": {"notes": ["The remaining notes are on the crystal's structure and ground state.", "At its size, the gap in r²SCAN+rVV10 is typically 20 to 40% too narrow, by our tests, and can be under half the real one."]}, "run_times": {"this_property": ["Our DFT code, r²SCAN+rVV10 single point with Bader charges (16 atoms, 96 k-points, spin-polarised): 2.4 min on 16 vCPUs (AMD EPYC)."]}}